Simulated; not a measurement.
{"material": "amorphous Al₀.₇Nb₀.₃O₁.₈ on GaN", "family": "amorphous insulators on GaN and silicon carbide", "design": {"channel": "GaN", "host": "Al", "guest": "Nb", "share": 0.3, "nitrogen": 0}, "what": "one cell of amorphous Al₀.₇Nb₀.₃O₁.₈", "formula": "Al28Nb12O72", "method": "Quenched from the melt with the learned potential PET-MAD, which also gave the vibrations, and relaxed with its cell in r²SCAN (our DFT code). The gap with vibrations is from one snapshot, so its difference from the gap at rest is noisy. A gap is at Γ. It passes over one filled level for every 20 anions, and up to as many empty ones that are spread over fewer than ten atoms. The number of empty levels that are passed over is 4 in r²SCAN, 2 in HSE06, and in dielectric-dependent PBE0 2 at rest and 4 in the snapshot. So those four gaps may not all end on the same level. With 2 empty levels passed over in each, and the same filled ones, the gaps would be 3.92, 5.05, 6.55 and 5.85 eV. Our DFT code is version 0.2.0, and VASP is version 6.6.1, in our patched build r10. PET-MAD gives forces in two ways, as the gradient of its energy and by a quicker direct prediction, which needn't agree with it. This cell was quenched with the gradient, and the glasses in the method's own check against measurements with the direct forces. The optical permittivity is from r²SCAN in VASP.", "check_against_measurements": {"summary": "Barriers for holes were compared with 18 photoemission values from three groups, mostly of simple oxides on GaN. A change of insulator within one group's values was 0.63 eV off, against 1.03 eV for predicting no change, but among the metal oxides alone it was hardly better than predicting no change. Barriers for electrons failed the same check (1.6 eV off, no better than no change), and oxynitrides, the interface's own dipole and the other properties are unchecked.", "properties": {"barrier for holes": {"bar": "missed, with an error in a change of 0.63 eV, where 0.5 was allowed and predicting no change gives 1.03", "least_change_taken_as_resolved": "0.65 eV"}}, "failed": {"barrier for electrons": "an error in a change of 1.63 eV, against a bar of 0.50 and 1.60 for predicting no change"}}, "known_limit": "Against 12 measured cases on GaN and SiC, ten of this method's conduction edges were within about 0.8 eV, as often high as low. MgO's was about 3 eV too low, and that of an oxide of Al and Ti 1.5 eV too high. So a change in the barrier for electrons between insulators was no better than predicting none.", "caveats": ["By our own rule, a cell is partly crystallised if its cations' strongest Bragg peak is over half a perfect crystal's. Glassy ones have 0.15 to 0.4 of it, and some lie between.", "The hybrid's gaps of these glasses can miss those of real films by about 2 eV either way. Silica's is 9.9 eV against a measured 8.9 (Afanas'ev and Stesmans, 2000), and MgO's barriers on GaN are 2.3 eV for holes and 0.1 for electrons, against a measured 1.2 and 2.8 (Supardan and colleagues, 2019)."], "quench_ps": 13.8, "partly_crystallised": false, "density_g_cm3": 3.287, "optical_permittivity_zz": 3.081, "gap_ev": {"r2scan": 4.148, "hse06": 5.053, "dielectric_dependent_pbe0": 6.553, "dielectric_dependent_pbe0_with_vibrations": 6.212}, "cations": {"Al": {"anions_around": 4.357, "median_bond_angstrom": 1.79}, "Nb": {"anions_around": 5.5, "median_bond_angstrom": 1.951}}, "largest_force_left_ev_angstrom": 0.044, "structure_from_learned_potential": {"lattice_angstrom": [[11.69, 0.0, 0.0], [0.0, 11.69, 0.0], [0.0, 0.0, 11.69]], "sites_fractional": [["Al", 0.5673, 0.1194, 0.2605], ["O", 0.2514, 0.5397, 0.9048], ["Nb", 0.898, 0.6064, 0.9559], ["O", 0.0787, 0.2836, 0.5801], ["Nb", 0.7146, 0.2901, 0.0615], ["Al", 0.4183, 0.0042, 0.6222], ["Al", 0.1452, 0.1694, 0.3216], ["O", 0.3332, 0.2501, 0.0645], ["O", 0.2128, 0.8318, 0.4969], ["O", 0.3775, 0.3932, 0.6933], ["O", 0.5718, 0.2245, 0.0791], ["Al", 0.1328, 0.4543, 0.8895], ["Nb", 0.4937, 0.2505, 0.7037], ["O", 0.0289, 0.6532, 0.8128], ["O", 0.8304, 0.5866, 0.0988], ["O", 0.9354, 0.8116, 0.6765], ["O", 0.3512, 0.911, 0.312], ["Nb", 0.9541, 0.9693, 0.7083], ["O", 0.1851, 0.1888, 0.1836], ["Al", 0.5981, 0.3922, 0.2979], ["O", 0.4234, 0.1562, 0.2876], ["O", 0.1375, 0.0244, 0.3673], ["Al", 0.4914, 0.8814, 0.3228], ["Al", 0.5773, 0.4996, 0.9547], ["O", 0.191, 0.7632, 0.9939], ["O", 0.3869, 0.8556, 0.6382], ["O", 0.3787, 0.5695, 0.3199], ["O", 0.2386, 0.0542, 0.9545], ["O", 0.6874, 0.5495, 0.6146], ["O", 0.6072, 0.611, 0.0527], ["Al", 0.0026, 0.3165, 0.4563], ["Nb", 0.0545, 0.2614, 0.735], ["O", 0.0046, 0.1884, 0.3758], ["O", 0.8999, 0.2799, 0.7476], ["O", 0.5617, 0.9622, 0.5872], ["Al", 0.5275, 0.8133, 0.5815], ["Al", 0.2522, 0.7752, 0.6388], ["O", 0.7397, 0.8688, 0.4865], ["Nb", 0.8367, 0.8126, 0.375], ["O", 0.2591, 0.256, 0.376], ["O", 0.0055, 0.9363, 0.8652], ["O", 0.513, 0.7664, 0.4368], ["Al", 0.3799, 0.1827, 0.4338], ["Al", 0.7296, 0.2642, 0.4381], ["O", 0.7616, 0.7989, 0.2273], ["O", 0.7871, 0.6226, 0.8363], ["Al", 0.1164, 0.7238, 0.4549], ["Al", 0.3967, 0.4953, 0.1727], ["Al", 0.6989, 0.5632, 0.1635], ["Nb", 0.2169, 0.4932, 0.3494], ["O", 0.9887, 0.0087, 0.5575], ["Al", 0.4569, 0.2935, 0.0032], ["O", 0.5175, 0.773, 0.2169], ["O", 0.8935, 0.9582, 0.3358], ["Nb", 0.1767, 0.174, 0.0113], ["Al", 0.8775, 0.1139, 0.0238], ["Al", 0.7789, 0.1898, 0.776], ["O", 0.9165, 0.5645, 0.5917], ["Al", 0.6688, 0.0057, 0.4886], ["O", 0.6468, 0.2368, 0.3111], ["O", 0.0032, 0.4835, 0.9568], ["O", 0.7009, 0.4102, 0.1787], ["O", 0.3777, 0.6338, 0.1061], ["O", 0.1564, 0.6369, 0.3419], ["O", 0.8282, 0.2061, 0.1339], ["O", 0.4641, 0.4407, 0.0346], ["O", 0.6966, 0.4072, 0.9496], ["O", 0.7812, 0.187, 0.9269], ["O", 0.3419, 0.6484, 0.6928], ["O", 0.3359, 0.0516, 0.5037], ["O", 0.4687, 0.2422, 0.5371], ["O", 0.079, 0.4171, 0.3768], ["O", 0.8256, 0.974, 0.0376], ["O", 0.7444, 0.1304, 0.4969], ["Al", 0.5039, 0.7248, 0.0639], ["O", 0.1444, 0.2981, 0.8884], ["O", 0.1331, 0.6644, 0.5964], ["Nb", 0.7915, 0.5159, 0.5021], ["Nb", 0.2691, 0.497, 0.6649], ["O", 0.6524, 0.2363, 0.7086], ["O", 0.4207, 0.7265, 0.922], ["O", 0.6089, 0.829, 0.0115], ["O", 0.7919, 0.6326, 0.3981], ["O", 0.5754, 0.7333, 0.6997], ["O", 0.1782, 0.827, 0.7562], ["O", 0.6002, 0.56, 0.2803], ["O", 0.4804, 0.2887, 0.859], ["O", 0.5515, 0.5599, 0.8197], ["O", 0.0675, 0.1085, 0.7425], ["O", 0.0215, 0.1351, 0.0131], ["Al", 0.9908, 0.0395, 0.4144], ["Al", 0.2959, 0.6578, 0.9827], ["O", 0.6632, 0.405, 0.4374], ["O", 0.2576, 0.4255, 0.204], ["O", 0.457, 0.3705, 0.2465], ["O", 0.8208, 0.0481, 0.7362], ["Al", 0.6719, 0.6179, 0.7439], ["O", 0.9544, 0.7476, 0.9915], ["Al", 0.2589, 0.9501, 0.4153], ["Al", 0.3284, 0.269, 0.2196], ["Nb", 0.0833, 0.7975, 0.8843], ["Al", 0.4598, 0.6789, 0.7873], ["O", 0.2675, 0.4803, 0.5092], ["O", 0.9778, 0.7657, 0.4311], ["O", 0.8584, 0.3517, 0.4716], ["O", 0.6162, 0.0191, 0.1575], ["Al", 0.9943, 0.67, 0.6669], ["O", 0.4269, 0.1089, 0.7254], ["O", 0.1313, 0.4418, 0.7332], ["Nb", 0.7064, 0.9016, 0.1085], ["Al", 0.4971, 0.6595, 0.3245], ["O", 0.5788, 0.0003, 0.3645]]}, "structure_after_r2scan": {"lattice_angstrom": [[11.875, -0.395, -0.516], [-0.395, 11.433, -0.268], [-0.516, -0.268, 11.287]], "sites_fractional": [["Al", 0.5638, 0.1217, 0.2377], ["O", 0.2579, 0.5385, 0.8865], ["Nb", 0.9244, 0.6299, 0.9753], ["O", 0.0555, 0.277, 0.5609], ["Nb", 0.7116, 0.2984, 0.0982], ["Al", 0.4228, 0.0153, 0.6241], ["Al", 0.1343, 0.1913, 0.314], ["O", 0.328, 0.2234, 0.0417], ["O", 0.216, 0.8299, 0.4939], ["O", 0.3648, 0.3944, 0.7008], ["O", 0.5635, 0.2083, 0.0812], ["Al", 0.1317, 0.451, 0.8915], ["Nb", 0.4976, 0.2693, 0.7027], ["O", 0.0337, 0.6845, 0.8194], ["O", 0.8472, 0.6018, 0.1062], ["O", 0.9093, 0.7845, 0.6177], ["O", 0.3301, 0.8991, 0.2987], ["Nb", 0.9208, 0.9544, 0.6798], ["O", 0.1768, 0.1789, 0.1692], ["Al", 0.5997, 0.4103, 0.307], ["O", 0.4219, 0.1474, 0.2676], ["O", 0.1333, 0.0325, 0.3582], ["Al", 0.4702, 0.8862, 0.3285], ["Al", 0.5754, 0.4839, 0.9603], ["O", 0.2168, 0.7641, 0.9983], ["O", 0.3929, 0.8666, 0.6532], ["O", 0.3757, 0.5646, 0.3293], ["O", 0.1718, 0.0055, 0.9542], ["O", 0.6981, 0.5664, 0.6294], ["O", 0.6148, 0.6056, 0.0667], ["Al", 0.9884, 0.3083, 0.4241], ["Nb", 0.037, 0.2545, 0.7185], ["O", 0.9861, 0.1717, 0.3457], ["O", 0.8907, 0.272, 0.7438], ["O", 0.5632, 0.9808, 0.5976], ["Al", 0.5273, 0.8274, 0.5996], ["Al", 0.2559, 0.7826, 0.6459], ["O", 0.7321, 0.8812, 0.4912], ["Nb", 0.8467, 0.809, 0.41], ["O", 0.2748, 0.2559, 0.3641], ["O", 0.9737, 0.9127, 0.8262], ["O", 0.4972, 0.7774, 0.4501], ["Al", 0.3894, 0.177, 0.4185], ["Al", 0.7333, 0.2683, 0.4283], ["O", 0.7569, 0.7565, 0.2496], ["O", 0.8014, 0.6458, 0.8584], ["Al", 0.1172, 0.7113, 0.4467], ["Al", 0.4013, 0.4875, 0.1734], ["Al", 0.7206, 0.6002, 0.1892], ["Nb", 0.2262, 0.4752, 0.3423], ["O", 0.9542, 0.9692, 0.5125], ["Al", 0.4555, 0.2805, 0.999], ["O", 0.5167, 0.7801, 0.23], ["O", 0.8708, 0.9393, 0.2995], ["Nb", 0.1572, 0.1568, 0.9989], ["Al", 0.8649, 0.1237, 0.0255], ["Al", 0.768, 0.1794, 0.7744], ["O", 0.9263, 0.5361, 0.6144], ["Al", 0.6635, 0.0141, 0.4922], ["O", 0.6539, 0.2482, 0.2884], ["O", 0.0227, 0.5026, 0.9651], ["O", 0.7141, 0.437, 0.208], ["O", 0.3901, 0.6254, 0.1106], ["O", 0.1482, 0.606, 0.3393], ["O", 0.843, 0.2297, 0.1402], ["O", 0.464, 0.4303, 0.0444], ["O", 0.6977, 0.4004, 0.9774], ["O", 0.7613, 0.1737, 0.9268], ["O", 0.3433, 0.6543, 0.6984], ["O", 0.3415, 0.0514, 0.4946], ["O", 0.4722, 0.2541, 0.5332], ["O", 0.095, 0.3606, 0.3371], ["O", 0.8476, 0.9761, 0.0556], ["O", 0.7451, 0.1424, 0.4974], ["Al", 0.5243, 0.7234, 0.0772], ["O", 0.1395, 0.2895, 0.8821], ["O", 0.1299, 0.6659, 0.5981], ["Nb", 0.7911, 0.5155, 0.5197], ["Nb", 0.2596, 0.4969, 0.6792], ["O", 0.6487, 0.2431, 0.7088], ["O", 0.4361, 0.731, 0.9328], ["O", 0.6379, 0.8264, 0.0426], ["O", 0.8025, 0.6337, 0.4188], ["O", 0.5819, 0.7459, 0.7164], ["O", 0.1898, 0.8443, 0.7631], ["O", 0.5958, 0.5698, 0.2989], ["O", 0.5043, 0.3252, 0.8659], ["O", 0.5605, 0.5638, 0.8272], ["O", 0.0389, 0.0946, 0.7126], ["O", 0.0038, 0.1509, 0.9944], ["Al", 0.9849, 0.0244, 0.3788], ["Al", 0.3108, 0.659, 0.9822], ["O", 0.6607, 0.398, 0.4575], ["O", 0.2626, 0.4097, 0.1855], ["O", 0.4586, 0.3674, 0.2543], ["O", 0.7982, 0.0377, 0.7134], ["Al", 0.6799, 0.6346, 0.7641], ["O", 0.9973, 0.7743, 0.0184], ["Al", 0.2473, 0.9474, 0.4021], ["Al", 0.3292, 0.2591, 0.2064], ["Nb", 0.11, 0.8319, 0.8999], ["Al", 0.4713, 0.6812, 0.7958], ["O", 0.2484, 0.4759, 0.5141], ["O", 0.9933, 0.7648, 0.3938], ["O", 0.8595, 0.3632, 0.4408], ["O", 0.6606, 0.0284, 0.1797], ["Al", 0.9972, 0.6708, 0.6676], ["O", 0.4244, 0.1279, 0.7316], ["O", 0.1183, 0.4334, 0.7297], ["Nb", 0.7452, 0.906, 0.1469], ["Al", 0.496, 0.6655, 0.3347], ["O", 0.5602, 0.014, 0.3652]]}, "run_times": ["r²SCAN and HSE06 on the channel's crystal in our DFT code (4 atoms): 11 s on 16 vCPUs (Intel Xeon).", "melt and quench of the insulator on the channel with PET-MAD, 10 runs (289 atoms): 715 to 1,862 s each on 16 vCPUs (AMD EPYC, Intel Xeon).", "r²SCAN relaxation of the stack in our DFT code, 10 runs (379 atoms): 318 to 769 s each on 16 vCPUs (AMD EPYC, Intel Xeon).", "melt, quench and vibrations of the glass with PET-MAD, on its energy's gradient, 6 runs (112 atoms): 5,863 to 6,122 s each on 4 vCPUs (AMD EPYC).", "r²SCAN relaxation of the glass in our DFT code, 6 runs (112 atoms): 132 to 457 s each on 16 vCPUs (AMD EPYC).", "levels of the glass in our DFT code, once with HSE06 and twice with dielectric-dependent PBE0, 6 runs (112 atoms): 163 to 801 s each on 16 vCPUs (AMD EPYC, Intel Xeon)."]}